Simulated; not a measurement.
{"formula": "CaCoTa2N4", "space_group": "Cmcm", "property": "orbital make-up of the electronic states", "method": {"name": "r²SCAN, with Löwdin's projections of the states", "program": "our DFT code", "known_error": "In our tests on 61 crystals, our DFT code and VASP agreed within 0.05 eV on a centre and 1 point on a share nine times in ten, but another choice of orbitals often changes a share by 10 to 60% of itself, and typically moves a centre by 0.1 eV, or by 0.3 for an early metal's d and 0.7 for a metal's p."}, "notes": ["Our DFT code projects the states on free atoms' orbitals, made orthogonal by Löwdin's method, and our own script averages over energy, so counts and shares are approximate.", "A shell's centre is the mean energy of the middle 80% of its filled states, over all its element's atoms, and its marks are the means around their 10% and 90% points. Its count includes its share of the bonds, so a formally empty shell has one too.", "What a shell has below the lowest energy that is counted, as in the 2s bands of N, O and F, is left out, so its count can be short.", "Energies are from the Fermi level, and states are counted down to −12 eV. A shell may have gaps between its marks, so its centre is a mean and needn't be a level. Weight in a distant band can pull a mark far out, and the centre too.", "Densities of states are of both spins, and are converged to about 5%, except beside narrow peaks and in dips. Those at the Fermi level are averaged over about 0.1 eV, so beside a steep edge they take in its tail.", "The rest of the states lies in shells that aren't named, such as most elements' outer s, or in no orbital, as between the atoms. Most metals' empty p shells aren't projected on, so their neighbours' counts and shares take in part of that weight.", "The empty d shell of Ca is projected on for the shares, and not for the counts.", "The d shell of Ca is wide enough to take in part of the neighbours' states, so its weight at the Fermi level can be too high.", "These states are calculated without spin–orbit coupling, which would split Ta 5d.", "The remaining notes are on the crystal's structure and ground state.", "r²SCAN can give a metal moments that are too large, or that the real one lacks, and can choose the wrong order.", "r²SCAN puts the magnetic metals Cr, Fe and Co too low in energy beside many of their compounds, so this crystal's energy above the hull may be too high."], "caution": "The crystal's structure or ground state is in some doubt; see the notes after the results.", "values": {"filled_shells": {"Co 3d": {"electrons_per_atom": 7.5, "centre_eV": -3.18, "lower_mark_eV": -6.2, "upper_mark_eV": -0.9}, "Ta 5d": {"electrons_per_atom": 3.0, "centre_eV": -4.91, "lower_mark_eV": -7.3, "upper_mark_eV": -1.2}, "N 2p": {"electrons_per_atom": 4.3, "centre_eV": -5.06, "lower_mark_eV": -7.2, "upper_mark_eV": -1.9}}, "states_at_the_fermi_level_per_eV_per_atom": 0.055, "mean_states_per_eV_per_atom_in_ranges_from_the_fermi_level": {"−1.5 to 0 eV": 0.35, "−0.3 to 0 eV": 0.062, "0 to 0.3 eV": 0.21, "0 to 1.5 eV": 0.28}, "shares_at_the_fermi_level_percent": {"Co 3d": 40, "Ta 5d": 30, "N 2p": 22, "Ca 3d": 3, "the rest": 4}, "states_at_the_fermi_level_per_eV_per_atom_of_its_element": {"Ca 3d": 0.015, "Co 3d": 0.18, "Ta 5d": 0.066, "N 2p": 0.024}}, "structure": {"cell": {"a": 3.11, "b": 10.601, "c": 10.805}, "sites": [["Ca", "4c", 0, 0.1085, 0.25], ["Co", "4c", 0, 0.8392, 0.25], ["Ta", "8f", 0, 0.3693, 0.0556], ["N", "4a", 0, 0, 0], ["N", "4c", 0, 0.443, 0.25], ["N", "8f", 0, 0.2705, 0.6071]], "relaxed_in": "r²SCAN", "starting_structure": "a calculated one from the Alexandria database"}, "ground_state": {"method": "r²SCAN", "program": "our DFT code", "energy_above_hull_meV_per_atom": 126, "magnetic_order": "antiferromagnetic"}, "notes_on_the_results": {"notes": ["Within 1.5 eV of the Fermi level the density of states, per eV and atom and averaged over about 0.1 eV, is highest (0.83) at −1.20 eV. It stays above half of that from −1.33 to −0.88 eV. Within 1.5 eV of the Fermi level it is lowest (0.039) at −0.05 eV.", "The remaining notes are on the crystal's structure and ground state.", "The ground state's bands, in r²SCAN, touch or overlap only slightly, and that functional can close a real gap."]}, "run_times": {"this_property": ["Our DFT code, r²SCAN single point with density of states, 2 runs (16 atoms, 576 k-points, 2,904-point k-mesh for the density of states, spin-polarised): 4.0 to 4.2 min each on 16 vCPUs (AMD EPYC).", "Of these, the runs added for the analysis of the shells (methods run: r²SCAN) used 67 vCPU-minutes.", "Of these, the runs added for the analysis of the Fermi level (methods run: r²SCAN) used 63 vCPU-minutes.", "A calculation may also rest on runs that weren't added for it."]}}